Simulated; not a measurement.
{"formula": "Mg8RhBi2", "space_group": "C2/m", "property": "orbital make-up of the electronic states", "method": {"name": "r²SCAN, with Löwdin's projections of the states", "program": "our DFT code", "known_error": "In our tests on 61 crystals, our DFT code and VASP agreed within 0.05 eV on a centre and 1 point on a share nine times in ten, but another choice of orbitals often changes a share by 10 to 60% of itself, and typically moves a centre by 0.1 eV, or by 0.3 for an early metal's d and 0.7 for a metal's p."}, "notes": ["Our DFT code projects the states on free atoms' orbitals, made orthogonal by Löwdin's method, and our own script averages over energy, so counts and shares are approximate.", "A shell's centre is the mean energy of the middle 80% of its filled states, over all its element's atoms, and its marks are the means around their 10% and 90% points. Its count includes its share of the bonds, so a formally empty shell has one too.", "Energies are from the Fermi level, and states are counted down to −12 eV, or −17 for Bi 6s and Bi 6p. A shell may have gaps between its marks, so its centre is a mean and needn't be a level. Weight in a distant band can pull a mark far out, and the centre too.", "Densities of states are of both spins, and are converged to about 5%, except beside narrow peaks and in dips. Those at the Fermi level are averaged over about 0.1 eV, so beside a steep edge they take in its tail.", "These states are calculated without spin–orbit coupling, which would split Bi 6p."], "caution": "Some of these results are doubtful; see the notes after them.", "structure": {"cell": {"a": 15.694, "b": 4.527, "c": 7.945, "beta": 116.17}, "sites": [["Mg", "4i", 0.136, 0, 0.3694], ["Mg", "4i", 0.1584, 0, 0.9148], ["Mg", "4i", 0.381, 0, 0.8869], ["Mg", "4i", 0.4935, 0, 0.2805], ["Rh", "2a", 0, 0, 0], ["Bi", "4i", 0.3251, 0, 0.3481]], "relaxed_in": "r²SCAN", "starting_structure": "a calculated one from the Alexandria database"}, "values": {"filled_shells": {"Rh 4d": {"electrons_per_atom": 8.9, "centre_eV": -2.35, "lower_mark_eV": -3.3, "upper_mark_eV": -1.5}, "Bi 6s": {"electrons_per_atom": 1.9, "centre_eV": -11.59, "lower_mark_eV": -11.9, "upper_mark_eV": -7.9}, "Bi 6p": {"electrons_per_atom": 4.8, "centre_eV": -3.15, "lower_mark_eV": -5.2, "upper_mark_eV": -1.3}}, "states_at_the_fermi_level_per_eV_per_atom": 0.29, "mean_states_per_eV_per_atom_in_ranges_from_the_fermi_level": {"−1.5 to 0 eV": 0.31, "−0.3 to 0 eV": 0.27, "0 to 0.3 eV": 0.3, "0 to 1.5 eV": 0.39}, "shares_at_the_fermi_level_percent": {"Rh 4d": 11, "Bi 6p": 9, "Bi 6s": 1, "the rest": 78}, "states_at_the_fermi_level_per_eV_per_atom_of_its_element": {"Rh 4d": 0.35, "Bi 6s": 0.021, "Bi 6p": 0.15}}, "ground_state": {"method": "r²SCAN", "program": "our DFT code", "energy_above_hull_meV_per_atom": 111, "magnetic_order": "none"}, "notes_on_the_results": {"notes": ["Within 1.5 eV of the Fermi level the density of states, per eV and atom and averaged over about 0.1 eV, is highest (0.55) at the lower end of that range. Within 1.5 eV of the Fermi level it is lowest (0.18) at −0.75 eV.", "The rest of the states lies in shells that aren't named, such as most elements' outer s, or in no orbital, as between the atoms. At the Fermi level it is so large that the named shells are a poor description. Most metals' empty p shells aren't projected on, so their neighbours' counts and shares take in part of that weight."]}, "run_times": {"this_property": ["Our DFT code, r²SCAN single point with density of states (11 atoms, 320 k-points, 2,025-point k-mesh for the density of states): 1.8 min on 16 vCPUs (Intel Xeon)."]}}